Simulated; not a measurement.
{"formula": "La2Ir3AgAs4", "space_group": "P-4m2", "property": "Mössbauer parameters", "of": {"nucleus": "193Ir"}, "method": {"name": "r²SCAN", "program": "dft", "known_error": "These runs use the DFT code's usual PAW data, as the ground state did."}, "notes": ["The hyperfine field rests on the calculated magnetic order, leaves out its orbital and dipolar parts, which can be as large, and isn't given as a value. It has hardly been tested at this nucleus, and may be several times off.", "Spin–orbit coupling is left out, which can move the gradients at and beside Ir. In our tests it moved some heavy elements' by next to nothing, and Bi's in Bi₂Se₃ by over half.", "The gradients are those of the magnetic state, whose order, uneven filling of the orbitals or slight distortion can give a site a gradient or an asymmetry that the structure's symmetry forbids."], "caution": "Some of these results are doubtful; see the notes after them.", "structure": {"cell": {"a": 4.419, "c": 9.92}, "sites": [["La", "2g", 0, 0.5, 0.256], ["Ir", "1a", 0, 0, 0], ["Ir", "2g", 0, 0.5, 0.6106], ["Ag", "1b", 0.5, 0.5, 0], ["As", "1c", 0.5, 0.5, 0.5], ["As", "1d", 0, 0, 0.5], ["As", "2g", 0, 0.5, 0.8588]], "relaxed_in": "r²SCAN", "starting_structure": "a calculated one from the Alexandria database"}, "values": {"sites": {"Ir1": {"isomer_shift_mm_per_s": -1.19, "quadrupole_splitting_mm_per_s": -2.32, "Vzz_1e21_V_per_m2": -15.0, "asymmetry": 0, "Vzz_axis": "along c", "contact_hyperfine_field_T": null}, "Ir2": {"isomer_shift_mm_per_s": 0.12, "quadrupole_splitting_mm_per_s": -1.36, "Vzz_1e21_V_per_m2": -8.78, "asymmetry": 0.21, "Vzz_axis": "along c (towards a neighbouring As)", "contact_hyperfine_field_T": null}}, "mean_isomer_shift_mm_per_s": -0.31}, "ground_state": {"method": "r²SCAN", "program": "dft", "energy_above_hull_meV_per_atom": 78, "magnetic_order": "antiferromagnetic", "kind_of_order_is_decided_in_this_method": false}, "notes_on_the_results": {"notes": ["The parameters are for atoms at rest. Velocities are for the γ ray of 73 keV. The splitting has the sign of eQVzz, for the ground level's tabulated quadrupole moment Q of +751 mb (Stone, IAEA, INDC(NDS)-0833, 2021). A site's number counts its element's sites in the structure's order.", "At Ir1, a coarser mesh of k-points changes the quadrupole splitting by 0.17 mm/s.", "At Ir1 the calculation gives a contact hyperfine field of size 2.1 T.", "At Ir2, a coarser mesh of k-points changes the quadrupole splitting by 0.09 mm/s.", "At Ir2 the calculation gives a contact hyperfine field of size 1.1 T.", "By Löwdin's projections in the DFT code, Ir1's d orbitals hold 8.19 electrons, and dxy + dx²−y² − (dxz + dyz)/2 − dz² is −0.04, with z along the axis of Vzz; Ir2's d orbitals hold 8.07 electrons, and dxy + dx²−y² − (dxz + dyz)/2 − dz² is −0.14, with z along the axis of Vzz. These counts move charge from anions to cations, so they compare only between sites with like neighbours, and to about 0.03 electron. A positive imbalance makes Vzz more positive, but uneven p orbitals, which aren't counted, often outweigh it.", "The isomer shift is against Ir metal, from the density at the nucleus by a straight line that is fitted to the measured shifts of 7 sites. So few sites make the known error itself unsure, and five of them are complex ions, which we calculated in salts of our own choice.", "The remaining notes are on the crystal's structure and ground state.", "The magnetic order is undecided, since the lowest states are too close to rank with confidence. Only some starts reach its moments, and DFT often gives such a metal moments that the real one lacks, so this one's may not be real."]}, "run_times": {"this_property": ["r²SCAN single point with electric field gradients (20 atoms, 484 k-points, spin-polarised): 5.1 min on 16 vCPUs (Intel Xeon).", "r²SCAN single point with electric field gradients on a coarser k-mesh as a check (20 atoms, 256 k-points, spin-polarised): 84 s on 16 vCPUs (Intel Xeon).", "r²SCAN single point (20 atoms, 256 k-points, spin-polarised): 88 s on 16 vCPUs (AMD EPYC).", "Together these used 2.1 vCPU-hours."]}}